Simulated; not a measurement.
{"formula": "Mg3Ni3MnO8", "space_group": "R-3m", "property": "effective masses", "method": {"name": "r²SCAN+U without spin–orbit coupling or phonons, as the bare bands' conductivity masses, averaged over each edge's carriers at 300 K", "program": "The DFT code and BoltzTraP2 26.3.1", "known_error": "We have no test on magnets, whose masses depend strongly on the functional and the U."}, "notes": ["A carrier's mass is the harmonic mean over directions.", "The distance to the next band is the least at one k-point, among the states within 0.1 eV of the edge.", "A density-of-states mass is that of one band with both spins which would hold as many carriers.", "The moments are held in their order, which a real crystal may have lost at 300 K. Another order, even of nearly the same energy, can halve or double a heavy mass.", "These masses can depend strongly on the U, and with the same U two codes differed by a quarter in one of our tests. Real carriers in such a crystal may hop as small polarons, which are left out.", "Coordinates of k are in the reciprocal axes of the conventional cell.", "The remaining notes are on the crystal's structure and ground state.", "In our tests on oxides, the gap in r²SCAN with a U missed measured ones by 0.5 eV on average, and was about as often too wide as too narrow.", "r²SCAN+U can choose the wrong magnetic order, or give one to a crystal that really has none."], "caution": "The crystal's structure or ground state is in some doubt; see the notes after the results.", "structure": {"cell": {"a": 5.929, "c": 14.354}, "sites": [["Mg", "9d", 0.5, 0, 0.5], ["Ni", "9e", 0.5, 0, 0], ["Mn", "3b", 0, 0, 0.5], ["O", "6c", 0, 0, 0.2487], ["O", "18h", 0.1525, 0.8475, 0.576]], "relaxed_in": "r²SCAN+U (U = 2.4 eV on Ni and 1.7 eV on Mn)", "starting_structure": "a calculated one from the Materials Project"}, "values": {"electron_mass_mₑ": 1.1, "electron_masses_by_direction_mₑ": {"in the ab plane": 1.1, "along c": 1.2}, "electron_density_of_states_mass_mₑ": 1.4, "effective_density_of_conduction_states_at_300_K_per_cm3": 4.1e+19, "conduction_bottom_at": "zone-boundary point k = (0, 0.5, 1)", "distance_to_the_next_conduction_band_of_its_spin_eV": 0.72, "distance_to_the_conduction_bottom_of_the_other_spin_eV": 0.96, "hole_mass_mₑ": 2.9, "hole_masses_by_direction_mₑ": {"in the ab plane": 4.6, "along c": 1.6}, "hole_density_of_states_mass_mₑ": 3.9, "effective_density_of_valence_states_at_300_K_per_cm3": 1.9e+20, "valence_top_at": "Γ", "distance_to_the_next_valence_band_of_its_spin_eV": 0.0, "distance_to_the_valence_top_of_the_other_spin_eV": 0.45}, "ground_state": {"method": "r²SCAN+U", "program": "dft", "energy_above_hull_meV_per_atom": 7, "magnetic_order": "ferrimagnetic"}, "notes_on_the_results": {"notes": ["Two bands of one spin meet at the valence top.", "The remaining notes are on the crystal's structure and ground state.", "In rougher runs, whose k-points may differ, another magnetic order has nearly the lowest one's energy, and a gap in r²SCAN+U that is about 0.3 eV wider."]}, "run_times": {"this_property": ["r²SCAN+U single point with band energies, 5 runs (15 atoms, 400 k-points, spin-polarised): from 15 s (bands at 44 k-points) to 34 s (bands at 320 k-points) on 16 vCPUs (AMD EPYC), summing to 2.1 min.", "BoltzTraP2, band interpolation and Boltzmann transport (15 atoms, 8 bands, 544 irreducible k-points): 8 s on 4 vCPUs (AMD EPYC).", "Together these used 34 vCPU-minutes."]}}